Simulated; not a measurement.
{"title": "Selective deposition: binding and first reactions of HfCp(NMe₂)₃ [(cyclopentadienyl)tris(dimethylamido)hafnium] on 4H-SiC(0001), with one H on each top Si atom", "notation": "A star marks what is bound to the surface. Cp is cyclopentadienyl and NMe₂ is dimethylamido.", "series": [{"series": "Selective deposition: HfCp(NMe₂)₃ [(cyclopentadienyl)tris(dimethylamido)hafnium] on each surface", "what_changes": "the surface"}, {"series": "Selective deposition: each precursor on 4H-SiC(0001), with one H on each top Si atom", "what_changes": "the precursor"}], "method": {"slab": "The slab was cut from the bulk crystal, with 4 bilayers and an H-capped back. The lowest bilayer and its H are held. For this record DFT relaxed all but the 36 held atoms of the slab's 120 (Si₄₈C₄₈H₂₄), in a periodic cell of 10.65 by 10.65 Å at 120° (0.98 nm²) that is 32.5 Å high.", "dft": "Plane-wave PAW DFT, with a cutoff of 510 eV (around which the plane waves fade out), the Γ point alone, Gaussian smearing of 0.01 eV and a dipole correction. Each gas is one molecule in a box, at the same cutoff. Structures were converged on r²SCAN+rVV10's own forces, to 0.03 eV/Å unless a doubt says otherwise, by our optimiser, in which a learned potential only chooses the next point. Each energy is then a single point with a search for lower electronic states, magnetic ones included. The values in HSE06-D3(BJ), optB88-vdW, rev-vdW-DF2 and ωB97M-V are such single points on r²SCAN+rVV10's structures, and not those methods' own minima or saddles.", "search_for_poses": "Poses of the whole molecule were proposed by the learned potential PET-MAD-S 1.6.0 and another learned potential, from 240 starts and by brief heating. DFT relaxed 6 of the lowest. The bound state is the lowest that stayed whole, of those and of the reactions' own starts, and a lower one may exist.", "search_for_reactions": "The sorts of reaction were chosen by rule, from the molecule's groups and the face's sites. Each was searched with the potential PET-MAD (PET-MAD-S 1.6, learned from r²SCAN without spin), with D3(BJ) added, from many docked starts at a few sites of each kind and from the lowest poses, by climbing from half-made bonds and by driving them. A second search with a learned potential proposed further paths. DFT followed the likeliest paths of the likeliest sorts, going by their tops and by how firmly their products are held. A product is its own path's, where one was joined, and a lower one may lie at another site. A saddle has a negative curvature in DFT, and was followed down on both sides. No barrier was searched for between the gas, the bound state and a path's own start. A lower path, or another reaction altogether, may exist.", "warnings": "The optimiser's points go through the program's interface for dynamics, which can warn of a trajectory's energy whenever the search jumps to an unrelated structure. A real change of electronic state at a given structure shows against its single point, and is then listed as a doubt.", "states": "All of these are r²SCAN+rVV10's, unless a key names another method. An atom's number is its place in the cell, and a bonded neighbour is any atom within about 1.3 times the sum of the covalent radii, which at a saddle can be a mere contact. Energies count from the surface before the step, with any arriving gas far away. An imaginary wavenumber is from DFT's curvature along a direction that the optimiser's model gave, so its size is a lower limit. A slab's gap and edges are those of the whole thin slab at its k-points, surface states and underside included, so they aren't the material's own. Where a molecule has no bound empty level, its LUMO is a state of its box. The dipole is the whole cell's, and is positive where its positive end is on top. Positions are those of the molecule and the atoms that hold it, with the vacuum along +z."}, "known_errors": ["This method's transition states missed our check against measurements: r²SCAN+rVV10 put 18 of 19, mostly of small molecules on silicon and metals, lower against the gas than experiments do, and was off by 0.38 eV on average (76% of their mean size, or 3.7 decades in a rate at 250 °C), and rev-vdW-DF2 by 0.30 eV (59%). A second check judged r²SCAN+rVV10's mean errors by pass marks that we fixed beforehand. Its measurements are mostly of small molecules, and its desorptions mostly of weakly bound ones, near 200 K. The 55 free-energy barriers to desorption from metals were 22% off, mostly too high, which passes, but is no better than guessing one value for all (rev-vdW-DF2 was 30% off, mostly too low, and misses). Without Au and Ag r²SCAN+rVV10's error is 32%, which would miss. The 31 on bare oxides and graphite were 18% off, which passes (rev-vdW-DF2 was 29% off, and misses). The 20 prefactors of desorption were 1.5 decades off, mostly too high, which only just passes, but is no better than guessing one value for all. The 16 free-energy barriers to a first reaction on metals were 26% off, mostly too low, which misses (rev-vdW-DF2 was 26% off, mostly too low, and misses). The 14 free-energy barriers to a layer's decomposition on metals were 51% off, mostly too high, which misses, and is no better than guessing one value for all (rev-vdW-DF2 was 50% off, and misses). The worst was four times too high, in a perfect layer that left its fragments no free site, and 3 more layers gave no value. The 10 chances that a precursor reacts at a collision were 4.2 decades off, too high in 8, which misses, and is no better than guessing one value for all (rev-vdW-DF2 was 4.0 decades off, too high in 8, and misses). About half of those references are our estimates from the dose that saturates a face, whereas the calculation is for its best site. The 12 chances that H₂ or CH₄ reacts at a collision with a metal were 1.6 decades off, too high in 12, which passes (rev-vdW-DF2 was 1.0 decades off, too high in 10, and passes). The 43 full layers' densities were 27% off, which misses. On metals the outcome was right for 42 of 43 molecules that react on heating, and 18 of 27 that leave whole, which misses. Another 5 of its slowest cases hadn't ended. No rate was checked for a precursor of Mo, Ru or Hf, on a native oxide, or for any precursor on a layer.", "In r²SCAN+rVV10, 39 bound states moved by 0.02 eV on average (1% of the binding), and by 0.2 eV at most. The tops of 34 fastest reactions moved by 0.11 eV (11% of the barrier): four were lower by 0.1 to 0.5 eV, and three were higher, the worst by 0.8 and 1.2 eV. Once a slower reaction's top fell by 0.5 eV, which made it the fastest. Both searches share their potentials and their rules for sites, so they can miss the same path.", "Outside the rates, energies are electronic ones, extrapolated to no smearing, with no zero-point, thermal or entropy terms and no spin–orbit coupling. They hold for this slab and coverage, and the slab's size wasn't varied for this case.", "The face is one ideal slab, without steps, defects or impurities other than any that its description names, and it carries one such molecule in each cell.", "These are calculated steps on ideal slabs, and no forecast of whether or where a film grows, even where the methods agree. A rule that we built on such steps called 22 of 50 published cases of selective deposition rightly (44%), where always saying “no selectivity” gets 25."], "binding": {"value": {"quantity": "adsorption energy, which is negative where it binds. With its sign turned it's the barrier to desorption, if none lies in the way of adsorption", "eV": {"r²SCAN+rVV10": -0.6, "HSE06-D3(BJ)": -0.8, "optB88-vdW": -0.83, "rev-vdW-DF2": -0.58, "ωB97M-V": -0.78}, "agreement": "The slab's 5 methods with dispersion agree on the sign, and span 0.25 eV, or 42% of r²SCAN+rVV10's value."}, "relaxed_poses_above_the_lowest_in_r²SCAN+rVV10_eV": "0.00, 0.00, 0.00, 0.00, 0.01, 0.06. These are the relaxations' own energies, before any search for a lower magnetic state.", "held_by": "no bond or hydrogen bond, going by distances", "shortest_distances_Å": {"its H to the face's H": 2.26}, "states": {"the surface alone": {"bonded_neighbours_Å": {"H115": "Si91 1.49", "H120": "Si96 1.49"}, "bader_charges_e": {"H115": -0.69, "H120": -0.69}, "gap_eV": {"r²SCAN+rVV10": 2.84, "HSE06-D3(BJ)": 3.43}, "band_edges_from_the_vacuum_eV": {"r²SCAN+rVV10": {"highest_filled": -6.14, "lowest_empty": -3.3}, "HSE06-D3(BJ)": {"highest_filled": -6.51, "lowest_empty": -3.08}}, "dipole_e_Å": -1.05}, "the free molecule": {"bonded_neighbours_Å": {"Hf121": "N151 2.04, N133 2.04, N142 2.05, C125 2.51, C124 2.53, C126 2.54, C122 2.56, C123 2.56", "H139": "C134 1.10", "H158": "C152 1.10"}, "bader_charges_e": {"Hf121": 2.35, "H139": -0.02, "H158": -0.03}, "homo_lumo_gap_eV": {"r²SCAN+rVV10": 3.83, "HSE06-D3(BJ)": 4.6}}, "the bound molecule": {"bonded_neighbours_Å": {"H115": "Si91 1.49", "H120": "Si96 1.49", "Hf121": "N142 2.04, N151 2.05, N133 2.06, C124 2.49, C125 2.51, C123 2.51, C122 2.56, C126 2.56", "H139": "C134 1.10", "H158": "C152 1.10"}, "bader_charges_e": {"H115": -0.69, "H120": -0.69, "Hf121": 2.35, "H139": -0.02, "H158": -0.02, "sum over the atoms from the gas": -0.01}, "gap_eV": {"r²SCAN+rVV10": 1.45, "HSE06-D3(BJ)": 2.23}, "dipole_e_Å": -1.0}}, "vibrations": {"method": "r²SCAN+rVV10, harmonic, with imaginary wavenumbers written as negative", "moving_atoms": "C11H23HfN3", "zero_point_energy_less_the_reactants_eV": 0.02, "wavenumbers_per_cm": [3233, 3223, 3219, 3207, 3202, 3104, 3096, 3082, 3079, 3071, 3050, 2976, 2968, 2966, 2959, 2953, 2947, 2928, 2924, 2922, 2920, 2915, 2913, 1507, 1504, 1502, 1489, 1487, 1484, 1480, 1476, 1474, 1469, 1465, 1463, 1461, 1454, 1453, 1448, 1446, 1426, 1423, 1420, 1388, 1387, 1283, 1272, 1270, 1265, 1170, 1159, 1152, 1151, 1146, 1145, 1145, 1100, 1097, 1093, 1085, 1082, 1074, 1072, 1072, 1036, 1032, 984, 971, 960, 899, 896, 862, 861, 803, 796, 790, 631, 630, 533, 527, 525, 348, 329, 324, 316, 302, 298, 288, 262, 252, 246, 236, 227, 217, 205, 197, 190, 189, 174, 130, 119, 106, 103, 95, 92, 76, 69, 50, 40, 30, 28, 22, 12, 9]}, "positions_Å": "Si91 -2.66 13.84 15.27; Si96 2.66 10.77 15.27; H115 -2.67 13.85 16.76; H120 2.67 10.78 16.76; Hf121 -1.02 10.16 20.62; C122 -1.62 7.95 19.47; C123 -1.18 7.65 20.78; C124 -2.12 8.20 21.69; C125 -3.13 8.84 20.94; C126 -2.83 8.68 19.56; H127 -1.12 7.68 18.55; H128 -0.28 7.12 21.04; H129 -2.07 8.15 22.77; H130 -3.98 9.37 21.34; H131 -3.40 9.07 18.73; C132 1.89 11.02 20.35; N133 0.94 9.97 20.01; C134 1.65 8.92 19.30; H135 2.75 10.60 20.90; H136 2.29 11.52 19.46; H137 1.43 11.77 21.00; H138 0.98 8.11 19.00; H139 2.13 9.31 18.39; H140 2.45 8.49 19.92; C141 -1.40 12.05 23.10; N142 -0.67 10.98 22.46; C143 0.24 10.34 23.38; H144 -2.08 12.53 22.40; H145 -2.00 11.69 23.96; H146 -0.72 12.82 23.49; H147 -0.28 9.91 24.25; H148 0.79 9.53 22.88; H149 0.98 11.05 23.77; C150 -3.36 12.04 19.48; N151 -1.98 11.76 19.78; C152 -1.17 12.95 19.58; H153 -3.49 12.38 18.44; H154 -4.00 11.17 19.63; H155 -3.75 12.85 20.11; H156 -0.11 12.75 19.77; H157 -1.48 13.77 20.24; H158 -1.25 13.31 18.54"}, "reactions": [{"sort": "exchange of its NMe₂ with the face's Si–H", "equation": "Si–H* + HfCp(NMe₂)₃ → Si–Hf(C₅H₅)(NMe₂)₂* + HNMe₂", "outcome": "DFT joined no sound path from the reactants to the product. Nor did it find a saddle near the proposed top.", "doubts": ["Some of these results are doubtful; see the notes after them."], "values": [{"quantity": "barrier, from the bound molecule to the constrained top", "eV": {"HSE06-D3(BJ)": 1.67, "optB88-vdW": 1.75, "rev-vdW-DF2": 1.74, "ωB97M-V": 1.78}}, {"quantity": "energy of the constrained top, from the reactants apart", "eV": {"HSE06-D3(BJ)": 0.87, "optB88-vdW": 0.92, "rev-vdW-DF2": 1.16, "ωB97M-V": 1.01}}, {"quantity": "reaction energy with the by-product in the gas, from the reactants apart", "eV": {"r²SCAN+rVV10": 0.9, "HSE06-D3(BJ)": 0.46, "optB88-vdW": 0.74, "rev-vdW-DF2": 0.87, "ωB97M-V": 0.64}, "agreement": "The slab's 5 methods with dispersion agree on the sign, and span 0.44 eV, or 49% of r²SCAN+rVV10's value."}], "states": [{"state": "the constrained top", "lengths_Å": {"H119–N133": 1.03, "Hf121–Si95": 3.68, "Si95–H119": 2.94, "Hf121–N133": 2.33}, "bonded_neighbours_Å": {"Si95": "C80 1.97, C83 1.97, C79 1.98", "H119": "N133 1.03", "Hf121": "N142 2.02, N151 2.03, N133 2.33, C126 2.55, C125 2.55, C124 2.64, C122 2.65, C123 2.71", "N133": "H119 1.03, C132 1.48, C134 1.48, Hf121 2.33"}, "bader_charges_e": {"Si95": 1.54, "H119": 0.4, "Hf121": 2.31, "N133": -1.16}, "gap_eV": {"r²SCAN+rVV10": 2.06, "HSE06-D3(BJ)": 2.56}, "dipole_e_Å": -0.25}, {"state": "the surface after the step", "is": "a minimum", "lengths_Å": {"Hf121–Si95": 3.07}, "bonded_neighbours_Å": {"Si95": "C83 1.94, C80 1.95, C79 1.95, Hf121 3.07", "Hf121": "N151 2.02, N142 2.03, C126 2.47, C125 2.48, C122 2.52, C124 2.54, C123 2.56, Si95 3.07"}, "bader_charges_e": {"Si95": 1.61, "Hf121": 2.2}, "gap_eV": {"r²SCAN+rVV10": 2.76, "HSE06-D3(BJ)": 3.34}, "band_edges_from_the_vacuum_eV": {"r²SCAN+rVV10": {"highest_filled": -4.89, "lowest_empty": -2.13}, "HSE06-D3(BJ)": {"highest_filled": -5.27, "lowest_empty": -1.94}}, "dipole_e_Å": -0.41}], "positions_Å": {"the constrained top": "C79 4.44 4.62 14.69; C80 4.45 7.68 14.70; C83 7.09 6.15 14.69; Si95 5.33 6.15 15.58; H119 5.35 4.19 17.77; Hf121 5.33 6.39 19.26; C122 4.19 5.81 21.58; C123 5.31 4.96 21.56; C124 6.48 5.75 21.54; C125 6.07 7.10 21.59; C126 4.67 7.14 21.60; H127 3.16 5.50 21.60; H128 5.28 3.88 21.59; H129 7.49 5.38 21.54; H130 6.73 7.96 21.62; H131 4.06 8.03 21.65; C132 6.55 3.33 19.12; N133 5.33 4.10 18.79; C134 4.13 3.28 19.07; H135 6.55 2.39 18.56; H136 7.43 3.89 18.83; H137 6.59 3.12 20.18; H138 3.25 3.74 18.61; H139 4.25 2.28 18.63; H140 3.97 3.19 20.14; C141 7.14 8.87 19.06; N142 7.02 7.44 18.91; C143 8.31 6.82 19.13; H144 6.17 9.36 18.98; H145 7.59 9.15 20.02; H146 7.77 9.29 18.26; H147 8.69 7.01 20.15; H148 8.28 5.74 18.97; H149 9.06 7.21 18.42; C150 3.37 8.86 19.04; N151 3.63 7.44 18.91; C152 2.40 6.71 19.13; H153 3.02 9.12 20.05; H154 4.25 9.46 18.81; H155 2.59 9.17 18.34; H156 2.56 5.62 19.07; H157 1.66 6.95 18.36; H158 1.96 6.93 20.11"}, "notes_on_the_results": {"doubts": ["Its top is no saddle, but a structure on the way that stands in for one, so it's rough."]}}, {"sort": "a swap of its NMe₂ for the hydrogen of the face's Si–H", "equation": "Si–H* + HfCp(NMe₂)₃ → Si–NMe₂* + HfH(C₅H₅)(NMe₂)₂", "reacting_bonds": {"where_the_path's_search_began": "at a SiH bonded to three C", "bonds_to_form": ["Si95–N133", "Hf121–H119"], "bonds_to_break": ["Si95–H119"], "bonds_free_to_break_or_stay": ["Hf121–N133"]}, "outcome": "One saddle was found on the path.", "values": [{"quantity": "barrier, from the bound molecule to the highest saddle", "eV": {"r²SCAN+rVV10": 2.83, "HSE06-D3(BJ)": 2.62, "optB88-vdW": 2.98, "rev-vdW-DF2": 2.88, "ωB97M-V": 2.68}, "agreement": "The slab's 5 methods with dispersion span 0.36 eV, or 13% of r²SCAN+rVV10's value."}, {"quantity": "energy of the highest saddle, from the reactants apart", "eV": {"r²SCAN+rVV10": 2.23, "HSE06-D3(BJ)": 1.82, "optB88-vdW": 2.15, "ωB97M-V": 1.9}}, {"quantity": "reaction energy with all the products on the surface, from the reactants apart", "eV": {"r²SCAN+rVV10": 0.11, "HSE06-D3(BJ)": -0.24, "optB88-vdW": -0.11, "rev-vdW-DF2": 0.15, "ωB97M-V": -0.23}, "agreement": "The slab's 5 methods with dispersion disagree on the sign, and span 0.39 eV, or 355% of r²SCAN+rVV10's value."}, {"quantity": "reaction energy with the by-product in the gas, from the reactants apart", "eV": {"r²SCAN+rVV10": 0.74, "HSE06-D3(BJ)": 0.6, "optB88-vdW": 0.76, "rev-vdW-DF2": 0.76, "ωB97M-V": 0.57}, "agreement": "The slab's 5 methods with dispersion agree on the sign, and span 0.19 eV, or 26% of r²SCAN+rVV10's value."}, {"quantity": "desorption energy of the by-product, which includes the surface's relaxation afterwards, with no barrier searched for", "eV": {"r²SCAN+rVV10": 0.62, "HSE06-D3(BJ)": 0.84, "optB88-vdW": 0.87, "rev-vdW-DF2": 0.61, "ωB97M-V": 0.8}, "agreement": "The slab's 5 methods with dispersion agree on the sign, and span 0.26 eV, or 42% of r²SCAN+rVV10's value."}], "states": [{"state": "the saddle", "is": "a saddle", "energy_eV": 2.23, "lengths_Å": {"Si95–N133": 1.95, "Hf121–H119": 2.43, "Si95–H119": 1.95, "Hf121–N133": 2.41}, "angles_deg": {"H119–Si95–N133": 68, "Hf121–N133–Si95": 117, "Si95–H119–Hf121": 116, "N133–Hf121–H119": 53}, "imaginary_wavenumber_per_cm": 131, "bonded_neighbours_Å": {"Si95": "C80 1.90, C83 1.92, C79 1.99, N133 1.95", "H119": "none", "Hf121": "N142 2.04, N151 2.12, N133 2.41, H139 2.28, C122 2.52, C123 2.53, C124 2.54, C126 2.54, C125 2.55, C134 2.65", "N133": "C134 1.48, C132 1.48, Si95 1.95, Hf121 2.41"}, "bader_charges_e": {"Si95": 2.83, "H119": -0.6, "Hf121": 2.34, "N133": -1.41}, "gap_eV": {"r²SCAN+rVV10": 2.36, "HSE06-D3(BJ)": 3.05}, "dipole_e_Å": -0.43, "other_bonds_since_the_reactants": "Hf121–C134 and Hf121–H139 formed"}, {"state": "the path's end", "is": "a minimum", "energy_eV": 0.11, "lengths_Å": {"Si95–N133": 1.73, "Hf121–H119": 1.84, "Si95–H119": 4.74, "Hf121–N133": 5.26}, "bonded_neighbours_Å": {"Si95": "N133 1.73, C83 1.89, C80 1.91, C79 1.91", "H119": "Hf121 1.84", "Hf121": "H119 1.84, N142 2.01, N151 2.04, C126 2.48, C125 2.49, C122 2.50, C123 2.53, C124 2.54, C143 2.81", "N133": "C132 1.46, C134 1.46, Si95 1.73"}, "bader_charges_e": {"Si95": 2.98, "H119": -0.55, "Hf121": 2.25, "N133": -1.55}, "gap_eV": {"r²SCAN+rVV10": 2.45, "HSE06-D3(BJ)": 3.22}, "dipole_e_Å": -0.59}, {"state": "the surface after the step", "is": "a minimum", "lengths_Å": {"Si95–N133": 1.73}, "bonded_neighbours_Å": {"Si95": "N133 1.73, C83 1.89, C80 1.91, C79 1.91", "N133": "C134 1.45, C132 1.46, Si95 1.73"}, "bader_charges_e": {"Si95": 2.98, "N133": -1.55}, "gap_eV": {"r²SCAN+rVV10": 2.66, "HSE06-D3(BJ)": 3.39}, "band_edges_from_the_vacuum_eV": {"r²SCAN+rVV10": {"highest_filled": -5.58, "lowest_empty": -2.92}, "HSE06-D3(BJ)": {"highest_filled": -6.11, "lowest_empty": -2.71}}, "dipole_e_Å": -0.83}]}], "other_sorts_that_were_searched": [{"sort": "exchange of its C₅H₅ with the face's Si–H", "equation": "Si–H* + HfCp(NMe₂)₃ → Si–Hf(NMe₂)₃* + CpH", "outcome": "The potential ranked it behind those above, so DFT didn't follow it."}], "rates": {"about": "Rates are by transition-state theory, from each named method's energies on r²SCAN+rVV10's structures, with a value for each temperature. The spread is the range of the methods' logarithms. rev-vdW-DF2 and optB88-vdW are close kin, so their agreement shows little. Gases are ideal, with their translation, rigid rotation, symmetry number and spin. Calculated vibrations are r²SCAN+rVV10's harmonic ones, of the whole molecule and of the surface's light atoms that it engages. A small imaginary one counts as real, and any under 50 cm⁻¹ is raised to that. Estimated vibrations come from a rule of ours, which turns a gas's rigid motions into soft vibrations and is fitted to calculated ones, so their prefactors are only typical ones. On 919 calculated states, most of them outside that fit, it misses the free energy's thermal part by 12% on average (about 13-fold in a rate at 280 °C), and by far more with bulky ligands, so it's shifted to match a like calculated state where there is one. Every site is taken to cover 0.2 nm², to match the calculated one, to ignore its neighbours and to trap each molecule that strikes it while it's empty. Desorption follows from that by detailed balance. “At once” marks a constant over kT/h, about 10¹³ s⁻¹, where this theory fails and no spread is given. A reaction's rate is how fast an unreacted site is converted for good, if that were its only reaction. A product can fall back until its by-product leaves, or until a further step uses it up, which is assumed to take a second. Only the time that a site spends unreacted is counted, so a rate can exceed that step's. The rate includes the wait for a molecule, so it can't exceed the collisions, and methods that all reach that limit may still differ on the barrier. Tunnelling, other conformers and a weakly bound molecule's free gliding are left out, so the spread isn't the whole error. These are single steps on an ideal face, and not rates of growth.", "celsius": [150, 250, 350, 450], "gas_pressure_Pa": 10, "log10_collisions_with_a_site_per_second": [4.1, 4.1, 4.0, 4.0], "the_whole_molecule": {"vibrations": "calculated", "entropy_of_adsorption_J_per_mol_K_at_250_C_and_1_bar": -206, "desorption": {"log10_rate_constant_per_second": {"r²SCAN+rVV10": [12.7, "at once", "at once", "at once"], "rev-vdW-DF2": ["at once", "at once", "at once", "at once"], "optB88-vdW": [10.0, 11.6, 12.7, "at once"], "HSE06-D3(BJ)": [10.4, 12.0, 13.0, "at once"], "ωB97M-V": [10.7, 12.2, "at once", "at once"]}}, "log10_share_of_sites_taken_if_it_did_not_react": {"r²SCAN+rVV10": [-8.6, -9.8, -10.6, -11.1], "rev-vdW-DF2": [-8.9, -10.1, -10.8, -11.3], "optB88-vdW": [-5.8, -7.6, -8.7, -9.5], "HSE06-D3(BJ)": [-6.3, -7.9, -9.0, -9.8], "ωB97M-V": [-6.5, -8.1, -9.2, -9.9], "spread": [3.1, 2.5, 2.1, 1.8]}}, "reactions": [{"equation": "Si–H* + HfCp(NMe₂)₃ → Si–Hf(C₅H₅)(NMe₂)₂* + HNMe₂", "note": "A constrained structure stands in for its transition state, so its rate is rough.", "vibrations": "calculated and estimated", "over_its_transition_state_from_the_bound_molecule": {"log10_prefactor_per_second_at_250_C": 10.5, "arrhenius_activation_energy_eV_at_250_C": {"r²SCAN+rVV10": 1.85, "rev-vdW-DF2": 1.78, "HSE06-D3(BJ)": 1.71, "ωB97M-V": 1.83}, "log10_rate_constant_per_second": {"rev-vdW-DF2": [-10.7, -6.7, -3.9, -1.9], "optB88-vdW": [-10.9, -6.8, -4.0, -2.0], "HSE06-D3(BJ)": [-9.9, -6.0, -3.3, -1.4], "ωB97M-V": [-11.3, -7.1, -4.3, -2.2]}}, "log10_chance_that_a_colliding_molecule_reacts_before_it_leaves": {"rev-vdW-DF2": [-23.8, -20.8, -18.8, -17.2], "optB88-vdW": [-20.8, -18.4, -16.8, -15.5], "HSE06-D3(BJ)": [-20.3, -18.0, -16.4, -15.2], "ωB97M-V": [-21.9, -19.3, -16.2]}, "log10_rate_per_site_per_second_if_it_were_the_only_reaction": {"rev-vdW-DF2": [-19.7, -16.7, -14.7, -13.2], "optB88-vdW": [-16.7, -14.4, -12.7], "HSE06-D3(BJ)": [-16.1, -13.9, -12.3, -11.2], "ωB97M-V": [-17.8, -15.2, -12.1]}}, {"equation": "Si–H* + HfCp(NMe₂)₃ → Si–NMe₂* + HfH(C₅H₅)(NMe₂)₂", "vibrations": "calculated and estimated", "over_its_transition_state_from_the_bound_molecule": {"log10_prefactor_per_second_at_250_C": 10.5, "log10_rate_constant_per_second": {"r²SCAN+rVV10": [-23.1, -16.7, -12.3, -9.1], "rev-vdW-DF2": [-23.7, -12.7, -9.5], "optB88-vdW": [-24.9, -18.1, -10.2], "HSE06-D3(BJ)": [-20.6, -14.6, -10.6, -7.7], "ωB97M-V": [-21.3, -15.2, -11.1, -8.1]}}, "log10_rate_per_site_per_second_if_it_were_the_only_reaction": {"r²SCAN+rVV10": [-31.7, -26.5, -22.9, -20.3], "rev-vdW-DF2": [-32.6, -27.2, -23.5, -20.8], "optB88-vdW": [-30.7, -25.7, -22.2, -19.7], "HSE06-D3(BJ)": [-26.8, -22.5, -19.6, -17.4], "ωB97M-V": [-27.8, -23.4, -20.3, -18.0], "spread": [5.8, 4.7, 3.9, 3.4]}}]}, "notes_on_the_results": {"doubts": ["It ends on a hexagonally stacked bilayer, which is one of this polytype's two sorts of terrace."]}, "run_times": ["placing of the adsorbate's starts, by geometry alone: 6 s on 4 vCPUs (AMD EPYC).", "relaxations with a learned potential, and not DFT, 2 runs (158 atoms): 2 to 61 s each on one shared H100.", "anneals by molecular dynamics, and relaxations with a learned potential, and not DFT, 3 runs (128 to 158 atoms): 31 to 60 s each on one shared H100.", "search for poses with the learned potential PET-MAD-S 1.6.0 and D3 (158 atoms): 1,438 s on 16 vCPUs (Intel Xeon).", "r²SCAN+rVV10 relaxation, with the learned potential PET-MAD choosing the steps, 13 runs (120 to 158 atoms): 36 to 380 s each on 16 vCPUs (AMD EPYC, Intel Xeon).", "r²SCAN+rVV10 single point, with a search for lower electronic states, 12 runs (120 to 158 atoms): 42 to 220 s each on 16 vCPUs (AMD EPYC, Intel Xeon).", "r²SCAN+rVV10 relaxation of a molecule in the DFT code, with the learned potential PET-MAD choosing the steps, 2 runs (30 to 38 atoms): 96 to 99 s each on 16 vCPUs (AMD EPYC).", "r²SCAN+rVV10 single point of a molecule in the DFT code, with a search for lower electronic states, 2 runs (30 to 38 atoms): 41 to 65 s each on 16 vCPUs (AMD EPYC).", "search for the step's paths with the learned potential PET-MAD and D3(BJ), 3 runs (158 atoms): 5,495 to 11,547 s each on 16 vCPUs (AMD EPYC).", "first guesses at the step's saddles with the learned potential PET-MAD and D3(BJ), 3 runs (158 atoms): 822 to 979 s each on 16 vCPUs (AMD EPYC).", "searches for saddles and their ends with a learned potential, and not DFT, 9 runs (158 atoms): 9 to 442 s each on one shared H100.", "turning groups about their bonds, with no energies, 3 runs: 3 to 4 s each on 4 vCPUs (Intel Xeon).", "checks of the proposed structures with the learned potential PET-MAD and D3(BJ), 3 runs (158 atoms): 367 to 400 s each on 8 vCPUs (AMD EPYC).", "r²SCAN+rVV10 search for saddles and their ends in the DFT code, with the learned potential PET-MAD choosing the steps, 2 runs (158 atoms): 2,996 to 8,761 s each on 32 vCPUs (AMD EPYC, Intel Xeon).", "search for the lowest product with the learned potential PET-MAD and D3(BJ) (158 atoms): 566 s on 16 vCPUs (AMD EPYC).", "r²SCAN+rVV10 relaxation of a molecule in the DFT code, with the learned potential PET-MAD choosing the steps (10 atoms): 24 s on 8 vCPUs (AMD EPYC).", "r²SCAN+rVV10 single point of a molecule in the DFT code, with a search for lower electronic states (10 atoms): 22 s on 8 vCPUs (AMD EPYC).", "r²SCAN+rVV10 search near a path's top in the DFT code, with the learned potential PET-MAD choosing the steps (158 atoms): 380 s on 16 vCPUs (Intel Xeon).", "rev-vdW-DF2 single point, with a search for lower electronic states, 4 runs (120 to 158 atoms): 63 to 140 s each on 16 vCPUs (Intel Xeon).", "optB88-vdW single point, with a search for lower electronic states, 4 runs (120 to 158 atoms): 26 to 82 s each on 16 vCPUs (AMD EPYC).", "HSE06-D3(BJ) single point, with a search for lower electronic states, 4 runs (120 to 158 atoms): 120 to 455 s each on 16 vCPUs (AMD EPYC, Intel Xeon).", "ωB97M-V single point, with a search for lower electronic states, 4 runs (120 to 158 atoms): 385 to 727 s each on 16 vCPUs (AMD EPYC, Intel Xeon).", "rev-vdW-DF2 single point of a molecule in the DFT code, with a search for lower electronic states, 2 runs (30 to 38 atoms): 35 to 66 s each on 16 vCPUs (AMD EPYC, Intel Xeon).", "optB88-vdW single point of a molecule in the DFT code, with a search for lower electronic states, 2 runs (30 to 38 atoms): 25 to 77 s each on 16 vCPUs (AMD EPYC, Intel Xeon).", "HSE06-D3(BJ) single point of a molecule in the DFT code, with a search for lower electronic states (38 atoms): 13 s on one H200.", "ωB97M-V single point of a molecule in the DFT code, with a search for lower electronic states (38 atoms): 21 s on one H200.", "rev-vdW-DF2 single point of a molecule in the DFT code, with a search for lower electronic states (10 atoms): 20 s on 8 vCPUs (AMD EPYC).", "optB88-vdW single point of a molecule in the DFT code, with a search for lower electronic states (10 atoms): 21 s on 8 vCPUs (AMD EPYC).", "HSE06-D3(BJ) single point of a molecule in the DFT code, with a search for lower electronic states (10 atoms): 23 s on 8 vCPUs (AMD EPYC).", "ωB97M-V single point of a molecule in the DFT code, with a search for lower electronic states (10 atoms): 56 s on 8 vCPUs (AMD EPYC).", "HSE06-D3(BJ) single point of a molecule in the DFT code, with a search for lower electronic states (30 atoms): 57 s on 16 vCPUs (AMD EPYC).", "ωB97M-V single point of a molecule in the DFT code, with a search for lower electronic states (30 atoms): 175 s on 16 vCPUs (AMD EPYC).", "rev-vdW-DF2 single points on 4 structures in the DFT code, with a search for lower electronic states (158 atoms): 157 s on 16 vCPUs (AMD EPYC).", "optB88-vdW single points on 4 structures in the DFT code, with a search for lower electronic states (158 atoms): 333 s on 16 vCPUs (Intel Xeon).", "HSE06-D3(BJ) single points on 4 structures in the DFT code, with a search for lower electronic states (158 atoms): 1,542 s on 16 vCPUs (Intel Xeon).", "ωB97M-V single points on 4 structures in the DFT code, with a search for lower electronic states (158 atoms): 5,700 s on 16 vCPUs (Intel Xeon).", "r²SCAN+rVV10 force constants by finite differences in the DFT code, 8 runs (38 to 158 atoms): 124 to 2,090 s each on 16 vCPUs (AMD EPYC, Intel Xeon).", "r²SCAN+rVV10 force constants by finite differences in the DFT code (10 atoms): 239 s on 8 vCPUs (AMD EPYC)."]}